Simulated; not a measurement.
{"formula": "K2Li14Zr3O14", "space_group": "Immm", "property": "shifts of the vibrations at Γ with pressure", "method": {"name": "harmonic modes at Γ, from force constants by perturbation theory in r²SCAN, in cells with 2% less and more volume, with the shape and atoms relaxed", "program": "The DFT code, with our own scripts for the modes and their slopes", "known_error": "In our tests on 14 insulators without moments, half of 62 measured slopes, all under 10 cm⁻¹ per GPa, were met within 0.4, and nine in ten within 1.1."}, "notes": ["A Grüneisen parameter is −d ln ν/d ln V, and a slope is that times the frequency over the bulk modulus, both at zero pressure and 0 K.", "Under 50 cm⁻¹ neither a Grüneisen parameter nor a slope counts as a value, since a small error in the forces can change them much.", "In our tests, two codes' Grüneisen parameters differed by up to 0.15 for lines above 170 cm⁻¹, and mostly by up to 0.4 for those from 90 to 150, and none under 90 was compared. For a line near 90 cm⁻¹ that pressure softens fast, they were −5.9 and −4.4.", "Polar modes are taken at their transverse frequencies.", "The remaining notes are on the crystal's structure and ground state.", "The gap in r²SCAN is typically 20 to 30% too narrow, by our tests."], "values": {"highest_mode_slope_cm-1_per_GPa": 10.5, "highest_mode_gruneisen_parameter": 1.24, "least_gruneisen_parameter_of_modes_from_50_cm-1": -0.8, "modes": [{"frequency_cm-1": 46, "symmetry": "B1g", "allowed_in": "Raman", "gruneisen_parameter": null, "slope_cm-1_per_GPa": null, "kinetic_energy_and_motion": "K 73%"}, {"frequency_cm-1": 79, "symmetry": "B3u", "allowed_in": "infrared", "gruneisen_parameter": 1.0, "slope_cm-1_per_GPa": 0.9, "kinetic_energy_and_motion": "K 88%"}, {"frequency_cm-1": 86, "symmetry": "B2u", "allowed_in": "infrared", "gruneisen_parameter": 1.9, "slope_cm-1_per_GPa": 1.9, "kinetic_energy_and_motion": "K 86%"}, {"frequency_cm-1": 94, "symmetry": "B2g", "allowed_in": "Raman", "gruneisen_parameter": 2.2, "slope_cm-1_per_GPa": 2.4, "kinetic_energy_and_motion": "K 90%"}, {"frequency_cm-1": 113, "symmetry": "B1u", "allowed_in": "infrared", "gruneisen_parameter": 2.2, "slope_cm-1_per_GPa": 2.8, "kinetic_energy_and_motion": "K 84%"}, {"frequency_cm-1": 123, "symmetry": "Ag", "allowed_in": "Raman", "gruneisen_parameter": 1.3, "slope_cm-1_per_GPa": 1.9, "kinetic_energy_and_motion": "K 91%"}, {"frequency_cm-1": 129, "symmetry": "B1g", "allowed_in": "Raman", "gruneisen_parameter": -0.8, "slope_cm-1_per_GPa": -1.2, "kinetic_energy_and_motion": "O 45%, Li 29%, K 26%"}, {"frequency_cm-1": 130, "symmetry": "B3g", "allowed_in": "Raman", "gruneisen_parameter": 0.3, "slope_cm-1_per_GPa": 0.4, "kinetic_energy_and_motion": "Li 38%, Zr 37%, O 25%"}, {"frequency_cm-1": 136, "symmetry": "B2u", "allowed_in": "infrared", "gruneisen_parameter": 1.1, "slope_cm-1_per_GPa": 1.7, "kinetic_energy_and_motion": "Zr 83%"}, {"frequency_cm-1": 167, "symmetry": "B2g", "allowed_in": "Raman", "gruneisen_parameter": 0.5, "slope_cm-1_per_GPa": 1.0, "kinetic_energy_and_motion": "Zr 68%, O 20%"}, {"frequency_cm-1": 175, "symmetry": "B3u", "allowed_in": "infrared", "gruneisen_parameter": 0.97, "slope_cm-1_per_GPa": 1.9, "kinetic_energy_and_motion": "Zr 69%, O 21%"}, {"frequency_cm-1": 178, "symmetry": "B3g", "allowed_in": "Raman", "gruneisen_parameter": 0.97, "slope_cm-1_per_GPa": 2.0, "kinetic_energy_and_motion": "O 59%, Zr 30%"}, {"frequency_cm-1": 187, "symmetry": "Ag", "allowed_in": "Raman", "gruneisen_parameter": 0.78, "slope_cm-1_per_GPa": 1.6, "kinetic_energy_and_motion": "Zr 66%, O 23%"}, {"frequency_cm-1": 217, "symmetry": "B1u", "allowed_in": "infrared", "gruneisen_parameter": 1.44, "slope_cm-1_per_GPa": 3.6, "kinetic_energy_and_motion": "Zr 56%, O 28%, Li 16%"}, {"frequency_cm-1": 221, "symmetry": "B2u", "allowed_in": "infrared", "gruneisen_parameter": 1.02, "slope_cm-1_per_GPa": 2.6, "kinetic_energy_and_motion": "O 72%, Li 22%"}, {"frequency_cm-1": 222, "symmetry": "B3g", "allowed_in": "Raman", "gruneisen_parameter": 1.09, "slope_cm-1_per_GPa": 2.7, "kinetic_energy_and_motion": "O 56%, Li 30%"}, {"frequency_cm-1": 237, "symmetry": "B1u", "allowed_in": "infrared", "gruneisen_parameter": 0.95, "slope_cm-1_per_GPa": 2.6, "kinetic_energy_and_motion": "Zr 53%, O 35%"}, {"frequency_cm-1": 246, "symmetry": "B2g", "allowed_in": "Raman", "gruneisen_parameter": 0.28, "slope_cm-1_per_GPa": 0.8, "kinetic_energy_and_motion": "O 75%, Li 24%"}, {"frequency_cm-1": 247, "symmetry": "Ag", "allowed_in": "Raman", "gruneisen_parameter": 0.85, "slope_cm-1_per_GPa": 2.4, "kinetic_energy_and_motion": "O 65%, Li 22%"}, {"frequency_cm-1": 248, "symmetry": "B1g", "allowed_in": "Raman", "gruneisen_parameter": 1.74, "slope_cm-1_per_GPa": 4.9, "kinetic_energy_and_motion": "Li 51%, O 49%; stretches Li–O"}, {"frequency_cm-1": 249, "symmetry": "Au", "allowed_in": "neither Raman nor infrared", "gruneisen_parameter": 0.87, "slope_cm-1_per_GPa": 2.5, "kinetic_energy_and_motion": "Li 85%, O 15%"}, {"frequency_cm-1": 250, "symmetry": "B2u", "allowed_in": "infrared", "gruneisen_parameter": 1.71, "slope_cm-1_per_GPa": 4.8, "kinetic_energy_and_motion": "Li 82%; stretches Li–O"}, {"frequency_cm-1": 251, "symmetry": "B3u", "allowed_in": "infrared", "gruneisen_parameter": -0.02, "slope_cm-1_per_GPa": -0.1, "kinetic_energy_and_motion": "O 65%, Li 18%, Zr 16%"}, {"frequency_cm-1": 272, "symmetry": "B2u", "allowed_in": "infrared", "gruneisen_parameter": 1.92, "slope_cm-1_per_GPa": 6.0, "kinetic_energy_and_motion": "O 64%, Li 20%, Zr 16%"}, {"frequency_cm-1": 275, "symmetry": "B3g", "allowed_in": "Raman", "gruneisen_parameter": 1.4, "slope_cm-1_per_GPa": 4.4, "kinetic_energy_and_motion": "O 58%, Li 39%"}, {"frequency_cm-1": 280, "symmetry": "B3u", "allowed_in": "infrared", "gruneisen_parameter": 0.67, "slope_cm-1_per_GPa": 2.1, "kinetic_energy_and_motion": "Li 51%, Zr 28%, O 22%"}, {"frequency_cm-1": 282, "symmetry": "B1g", "allowed_in": "Raman", "gruneisen_parameter": 1.04, "slope_cm-1_per_GPa": 3.3, "kinetic_energy_and_motion": "O 86%"}, {"frequency_cm-1": 286, "symmetry": "B2u", "allowed_in": "infrared", "gruneisen_parameter": 1.13, "slope_cm-1_per_GPa": 3.7, "kinetic_energy_and_motion": "O 51%, Li 39%"}, {"frequency_cm-1": 287, "symmetry": "Au", "allowed_in": "neither Raman nor infrared", "gruneisen_parameter": 0.85, "slope_cm-1_per_GPa": 2.8, "kinetic_energy_and_motion": "O 72%, Li 28%"}, {"frequency_cm-1": 287, "symmetry": "B2g", "allowed_in": "Raman", "gruneisen_parameter": 1.62, "slope_cm-1_per_GPa": 5.3, "kinetic_energy_and_motion": "O 89%; stretches Li–O"}, {"frequency_cm-1": 295, "symmetry": "B3g", "allowed_in": "Raman", "gruneisen_parameter": 1.22, "slope_cm-1_per_GPa": 4.1, "kinetic_energy_and_motion": "Li 70%, O 28%"}, {"frequency_cm-1": 299, "symmetry": "B1u", "allowed_in": "infrared", "gruneisen_parameter": 1.03, "slope_cm-1_per_GPa": 3.5, "kinetic_energy_and_motion": "O 70%, Zr 22%"}, {"frequency_cm-1": 312, "symmetry": "B1u", "allowed_in": "infrared", "gruneisen_parameter": 1.68, "slope_cm-1_per_GPa": 5.9, "kinetic_energy_and_motion": "O 58%, Li 38%; stretches Li–O"}, {"frequency_cm-1": 320, "symmetry": "Au", "allowed_in": "neither Raman nor infrared", "gruneisen_parameter": 0.06, "slope_cm-1_per_GPa": 0.2, "kinetic_energy_and_motion": "O 77%, Li 23%"}, {"frequency_cm-1": 323, "symmetry": "Ag", "allowed_in": "Raman", "gruneisen_parameter": 1.4, "slope_cm-1_per_GPa": 5.1, "kinetic_energy_and_motion": "O 54%, Li 45%; stretches Li–O"}, {"frequency_cm-1": 327, "symmetry": "B1u", "allowed_in": "infrared", "gruneisen_parameter": 0.94, "slope_cm-1_per_GPa": 3.5, "kinetic_energy_and_motion": "Li 62%, O 36%"}, {"frequency_cm-1": 327, "symmetry": "B2g", "allowed_in": "Raman", "gruneisen_parameter": 0.8, "slope_cm-1_per_GPa": 3.0, "kinetic_energy_and_motion": "Li 51%, O 49%"}, {"frequency_cm-1": 334, "symmetry": "B3g", "allowed_in": "Raman", "gruneisen_parameter": 0.92, "slope_cm-1_per_GPa": 3.5, "kinetic_energy_and_motion": "O 57%, Li 43%"}, {"frequency_cm-1": 349, "symmetry": "B3u", "allowed_in": "infrared", "gruneisen_parameter": 0.92, "slope_cm-1_per_GPa": 3.6, "kinetic_energy_and_motion": "Li 44%, O 42%"}, {"frequency_cm-1": 353, "symmetry": "B1u", "allowed_in": "infrared", "gruneisen_parameter": 0.61, "slope_cm-1_per_GPa": 2.5, "kinetic_energy_and_motion": "O 91%"}, {"frequency_cm-1": 353, "symmetry": "B2g", "allowed_in": "Raman", "gruneisen_parameter": 0.76, "slope_cm-1_per_GPa": 3.0, "kinetic_energy_and_motion": "O 78%, Li 22%"}, {"frequency_cm-1": 357, "symmetry": "B2u", "allowed_in": "infrared", "gruneisen_parameter": 0.64, "slope_cm-1_per_GPa": 2.6, "kinetic_energy_and_motion": "O 81%"}, {"frequency_cm-1": 358, "symmetry": "Ag", "allowed_in": "Raman", "gruneisen_parameter": 0.65, "slope_cm-1_per_GPa": 2.6, "kinetic_energy_and_motion": "O 50%, Li 46%"}, {"frequency_cm-1": 360, "symmetry": "Au", "allowed_in": "neither Raman nor infrared", "gruneisen_parameter": 0.98, "slope_cm-1_per_GPa": 4.0, "kinetic_energy_and_motion": "O 93%"}, {"frequency_cm-1": 376, "symmetry": "B1g", "allowed_in": "Raman", "gruneisen_parameter": 0.83, "slope_cm-1_per_GPa": 3.5, "kinetic_energy_and_motion": "O 72%, Li 28%"}, {"frequency_cm-1": 378, "symmetry": "B2u", "allowed_in": "infrared", "gruneisen_parameter": 0.83, "slope_cm-1_per_GPa": 3.5, "kinetic_energy_and_motion": "Li 56%, O 37%"}, {"frequency_cm-1": 380, "symmetry": "Ag", "allowed_in": "Raman", "gruneisen_parameter": 0.84, "slope_cm-1_per_GPa": 3.6, "kinetic_energy_and_motion": "O 59%, Li 40%"}, {"frequency_cm-1": 397, "symmetry": "B1g", "allowed_in": "Raman", "gruneisen_parameter": 1.58, "slope_cm-1_per_GPa": 7.1, "kinetic_energy_and_motion": "Li 70%, O 30%; stretches Li–O"}, {"frequency_cm-1": 406, "symmetry": "Au", "allowed_in": "neither Raman nor infrared", "gruneisen_parameter": 1.17, "slope_cm-1_per_GPa": 5.4, "kinetic_energy_and_motion": "Li 80%, O 20%; stretches Li–O"}, {"frequency_cm-1": 414, "symmetry": "B2u", "allowed_in": "infrared", "gruneisen_parameter": 1.75, "slope_cm-1_per_GPa": 8.2, "kinetic_energy_and_motion": "Li 78%, O 20%; stretches Li–O"}, {"frequency_cm-1": 416, "symmetry": "B3u", "allowed_in": "infrared", "gruneisen_parameter": 0.82, "slope_cm-1_per_GPa": 3.9, "kinetic_energy_and_motion": "O 76%, Li 22%"}, {"frequency_cm-1": 421, "symmetry": "B3u", "allowed_in": "infrared", "gruneisen_parameter": 0.88, "slope_cm-1_per_GPa": 4.2, "kinetic_energy_and_motion": "O 70%, Li 29%; stretches Li–O"}, {"frequency_cm-1": 424, "symmetry": "B2g", "allowed_in": "Raman", "gruneisen_parameter": 0.93, "slope_cm-1_per_GPa": 4.5, "kinetic_energy_and_motion": "Li 58%, O 33%"}, {"frequency_cm-1": 446, "symmetry": "Ag", "allowed_in": "Raman", "gruneisen_parameter": 0.96, "slope_cm-1_per_GPa": 4.9, "kinetic_energy_and_motion": "O 52%, Li 47%"}, {"frequency_cm-1": 448, "symmetry": "B2g", "allowed_in": "Raman", "gruneisen_parameter": 0.43, "slope_cm-1_per_GPa": 2.2, "kinetic_energy_and_motion": "O 74%, Li 26%"}, {"frequency_cm-1": 449, "symmetry": "B3g", "allowed_in": "Raman", "gruneisen_parameter": 1.88, "slope_cm-1_per_GPa": 9.6, "kinetic_energy_and_motion": "Li 86%; stretches Li–O"}, {"frequency_cm-1": 465, "symmetry": "B1g", "allowed_in": "Raman", "gruneisen_parameter": 1.59, "slope_cm-1_per_GPa": 8.4, "kinetic_energy_and_motion": "Li 58%, O 42%; stretches Li–O"}, {"frequency_cm-1": 469, "symmetry": "B2u", "allowed_in": "infrared", "gruneisen_parameter": 1.33, "slope_cm-1_per_GPa": 7.1, "kinetic_energy_and_motion": "O 64%, Li 34%"}, {"frequency_cm-1": 471, "symmetry": "B1u", "allowed_in": "infrared", "gruneisen_parameter": 0.68, "slope_cm-1_per_GPa": 3.6, "kinetic_energy_and_motion": "Li 73%, O 23%"}, {"frequency_cm-1": 481, "symmetry": "B1g", "allowed_in": "Raman", "gruneisen_parameter": 0.91, "slope_cm-1_per_GPa": 5.0, "kinetic_energy_and_motion": "O 58%, Li 42%"}, {"frequency_cm-1": 483, "symmetry": "B3g", "allowed_in": "Raman", "gruneisen_parameter": 1.05, "slope_cm-1_per_GPa": 5.8, "kinetic_energy_and_motion": "Li 89%; stretches Li–O"}, {"frequency_cm-1": 486, "symmetry": "B1u", "allowed_in": "infrared", "gruneisen_parameter": 1.08, "slope_cm-1_per_GPa": 6.0, "kinetic_energy_and_motion": "O 58%, Li 41%"}, {"frequency_cm-1": 492, "symmetry": "Ag", "allowed_in": "Raman", "gruneisen_parameter": 1.36, "slope_cm-1_per_GPa": 7.6, "kinetic_energy_and_motion": "Li 79%, O 20%; stretches Li–O"}, {"frequency_cm-1": 499, "symmetry": "B3u", "allowed_in": "infrared", "gruneisen_parameter": 1.75, "slope_cm-1_per_GPa": 9.9, "kinetic_energy_and_motion": "O 72%, Li 21%; stretches Li–O"}, {"frequency_cm-1": 507, "symmetry": "B2u", "allowed_in": "infrared", "gruneisen_parameter": 1.22, "slope_cm-1_per_GPa": 7.0, "kinetic_energy_and_motion": "Li 67%, O 29%; stretches Li–O"}, {"frequency_cm-1": 509, "symmetry": "B2g", "allowed_in": "Raman", "gruneisen_parameter": 1.59, "slope_cm-1_per_GPa": 9.2, "kinetic_energy_and_motion": "O 61%, Li 34%; stretches Li–O"}, {"frequency_cm-1": 513, "symmetry": "B1u", "allowed_in": "infrared", "gruneisen_parameter": 0.95, "slope_cm-1_per_GPa": 5.5, "kinetic_energy_and_motion": "O 55%, Li 37%"}, {"frequency_cm-1": 515, "symmetry": "Au", "allowed_in": "neither Raman nor infrared", "gruneisen_parameter": 1.48, "slope_cm-1_per_GPa": 8.7, "kinetic_energy_and_motion": "Li 82%, O 18%; stretches Li–O"}, {"frequency_cm-1": 517, "symmetry": "B3u", "allowed_in": "infrared", "gruneisen_parameter": 1.61, "slope_cm-1_per_GPa": 9.4, "kinetic_energy_and_motion": "O 72%, Li 24%; stretches Li–O"}, {"frequency_cm-1": 521, "symmetry": "B1u", "allowed_in": "infrared", "gruneisen_parameter": 1.78, "slope_cm-1_per_GPa": 10.5, "kinetic_energy_and_motion": "Li 81%, O 18%; stretches Li–O"}, {"frequency_cm-1": 524, "symmetry": "Ag", "allowed_in": "Raman", "gruneisen_parameter": 1.54, "slope_cm-1_per_GPa": 9.1, "kinetic_energy_and_motion": "O 75%, Li 23%"}, {"frequency_cm-1": 533, "symmetry": "B1g", "allowed_in": "Raman", "gruneisen_parameter": 1.57, "slope_cm-1_per_GPa": 9.5, "kinetic_energy_and_motion": "Li 95%; stretches Li–O"}, {"frequency_cm-1": 536, "symmetry": "B3g", "allowed_in": "Raman", "gruneisen_parameter": 1.52, "slope_cm-1_per_GPa": 9.2, "kinetic_energy_and_motion": "O 92%"}, {"frequency_cm-1": 537, "symmetry": "Au", "allowed_in": "neither Raman nor infrared", "gruneisen_parameter": 1.71, "slope_cm-1_per_GPa": 10.4, "kinetic_energy_and_motion": "Li 95%; stretches Li–O"}, {"frequency_cm-1": 551, "symmetry": "B2u", "allowed_in": "infrared", "gruneisen_parameter": 1.68, "slope_cm-1_per_GPa": 10.5, "kinetic_energy_and_motion": "Li 51%, O 46%; stretches Li–O"}, {"frequency_cm-1": 554, "symmetry": "Ag", "allowed_in": "Raman", "gruneisen_parameter": 0.74, "slope_cm-1_per_GPa": 4.7, "kinetic_energy_and_motion": "Li 69%, O 31%"}, {"frequency_cm-1": 555, "symmetry": "B2g", "allowed_in": "Raman", "gruneisen_parameter": 1.59, "slope_cm-1_per_GPa": 10.0, "kinetic_energy_and_motion": "Li 93%; stretches Li–O"}, {"frequency_cm-1": 561, "symmetry": "B2u", "allowed_in": "infrared", "gruneisen_parameter": 1.84, "slope_cm-1_per_GPa": 11.7, "kinetic_energy_and_motion": "Li 77%, O 21%; stretches Li–O"}, {"frequency_cm-1": 563, "symmetry": "B3u", "allowed_in": "infrared", "gruneisen_parameter": 1.29, "slope_cm-1_per_GPa": 8.2, "kinetic_energy_and_motion": "Li 82%; stretches Li–O"}, {"frequency_cm-1": 569, "symmetry": "B3u", "allowed_in": "infrared", "gruneisen_parameter": 1.37, "slope_cm-1_per_GPa": 8.9, "kinetic_energy_and_motion": "Li 95%; stretches Li–O"}, {"frequency_cm-1": 571, "symmetry": "Ag", "allowed_in": "Raman", "gruneisen_parameter": 0.95, "slope_cm-1_per_GPa": 6.2, "kinetic_energy_and_motion": "Li 67%, O 31%"}, {"frequency_cm-1": 575, "symmetry": "B3g", "allowed_in": "Raman", "gruneisen_parameter": 1.86, "slope_cm-1_per_GPa": 12.1, "kinetic_energy_and_motion": "O 61%, Li 36%; stretches Li–O"}, {"frequency_cm-1": 578, "symmetry": "B1g", "allowed_in": "Raman", "gruneisen_parameter": 1.03, "slope_cm-1_per_GPa": 6.7, "kinetic_energy_and_motion": "Li 98%; stretches Li–O"}, {"frequency_cm-1": 579, "symmetry": "B3g", "allowed_in": "Raman", "gruneisen_parameter": 1.39, "slope_cm-1_per_GPa": 9.1, "kinetic_energy_and_motion": "Li 70%, O 24%; stretches Li–O"}, {"frequency_cm-1": 593, "symmetry": "B1u", "allowed_in": "infrared", "gruneisen_parameter": 1.57, "slope_cm-1_per_GPa": 10.6, "kinetic_energy_and_motion": "O 52%, Li 47%; stretches Li–O"}, {"frequency_cm-1": 600, "symmetry": "B1u", "allowed_in": "infrared", "gruneisen_parameter": 0.79, "slope_cm-1_per_GPa": 5.3, "kinetic_energy_and_motion": "O 53%, Li 45%"}, {"frequency_cm-1": 602, "symmetry": "B3g", "allowed_in": "Raman", "gruneisen_parameter": 1.17, "slope_cm-1_per_GPa": 8.0, "kinetic_energy_and_motion": "Li 82%, O 16%; stretches Li–O"}, {"frequency_cm-1": 614, "symmetry": "Ag", "allowed_in": "Raman", "gruneisen_parameter": 1.09, "slope_cm-1_per_GPa": 7.6, "kinetic_energy_and_motion": "O 78%, Li 22%"}, {"frequency_cm-1": 617, "symmetry": "B2g", "allowed_in": "Raman", "gruneisen_parameter": 1.04, "slope_cm-1_per_GPa": 7.3, "kinetic_energy_and_motion": "Li 81%; stretches Li–O"}, {"frequency_cm-1": 623, "symmetry": "B2u", "allowed_in": "infrared", "gruneisen_parameter": 1.07, "slope_cm-1_per_GPa": 7.6, "kinetic_energy_and_motion": "O 55%, Li 35%"}, {"frequency_cm-1": 630, "symmetry": "B3u", "allowed_in": "infrared", "gruneisen_parameter": 0.78, "slope_cm-1_per_GPa": 5.5, "kinetic_energy_and_motion": "Li 89%; stretches Li–O"}, {"frequency_cm-1": 641, "symmetry": "Ag", "allowed_in": "Raman", "gruneisen_parameter": 1.35, "slope_cm-1_per_GPa": 9.8, "kinetic_energy_and_motion": "Li 78%, O 22%; stretches Li–O"}, {"frequency_cm-1": 683, "symmetry": "B1u", "allowed_in": "infrared", "gruneisen_parameter": 1.16, "slope_cm-1_per_GPa": 8.9, "kinetic_energy_and_motion": "Li 65%, O 35%; stretches Li–O"}, {"frequency_cm-1": 702, "symmetry": "Ag", "allowed_in": "Raman", "gruneisen_parameter": 1.05, "slope_cm-1_per_GPa": 8.3, "kinetic_energy_and_motion": "O 84%, Li 15%"}, {"frequency_cm-1": 736, "symmetry": "Ag", "allowed_in": "Raman", "gruneisen_parameter": 1.13, "slope_cm-1_per_GPa": 9.4, "kinetic_energy_and_motion": "O 57%, Li 42%; stretches Li–O"}, {"frequency_cm-1": 743, "symmetry": "B1u", "allowed_in": "infrared", "gruneisen_parameter": 1.24, "slope_cm-1_per_GPa": 10.5, "kinetic_energy_and_motion": "Li 52%, O 46%; stretches Li–O"}], "bulk_modulus_GPa": 88, "percent_change_of_axes_for_1_percent_of_volume": {"a": 0.21, "b": 0.43, "c": 0.36}}, "structure": {"cell": {"a": 7.25, "b": 7.773, "c": 12.468}, "sites": [["K", "4e", 0.2623, 0, 0], ["Li", "4g", 0, 0.3458, 0], ["Li", "8l", 0, 0.3581, 0.2706], ["Li", "16o", 0.2274, 0.3411, 0.1354], ["Zr", "2c", 0.5, 0.5, 0], ["Zr", "4i", 0, 0, 0.2277], ["O", "4f", 0.2121, 0.5, 0], ["O", "8l", 0, 0.1799, 0.3721], ["O", "8l", 0, 0.2093, 0.129], ["O", "8m", 0.2863, 0, 0.2453]], "relaxed_in": "r²SCAN", "starting_structure": "a measured one from the Crystallography Open Database"}, "ground_state": {"method": "r²SCAN", "program": "dft", "energy_above_hull_meV_per_atom": 0, "magnetic_order": "none"}, "notes_on_the_results": {"notes": ["A separate calculation of its harmonic spectrum, by frozen waves, found no imaginary mode at its own wavevectors."]}, "run_times": {"this_property": ["r²SCAN relaxation in a fixed cell, 6 runs (33 atoms, 5×5×5 k-mesh): from 15 s (2 steps) to 35 s (5 steps) on 16 vCPUs (AMD EPYC), summing to 2.2 min.", "r²SCAN DFPT Γ-point phonons with their ground state, 3 runs (33 atoms, 32 k-points): 80 to 87 s each on 16 vCPUs (Intel Xeon), summing to 4.2 min.", "Together these used 1.7 vCPU-hours."]}}